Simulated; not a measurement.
{"series": "on bare β-Si₃N₄(0001): ZrL₄ dissociates at its bond to L", "what_changes": "the ligand L", "about": "These values are gathered from the members' own records, and the series may have further members that aren't given here. A pair of members is compared in the methods that have both. The methods disagree on it if two put it in opposite orders, each by more than any stated margin, and it's otherwise too close to tell if one is within that margin. Signs are counted likewise. A percentage is null where the mean size is within the margin. Agreement between methods doesn't show that they're right.", "quantities": [{"quantity": "the barrier from the lowest earlier minimum on the surface to the saddle, in eV", "methods_and_checks": ["Plane-wave PAW DFT on slabs in VASP 6.6.1, with no zero-point terms. A learned potential proposed the structures, r²SCAN+rVV10 converged them, and any other method is a single point on those. This sort of step missed our check against measurements. Against 2 measured activation energies of water's and methanol's sticking on Si(001), with zero-point terms added, r²SCAN+rVV10 was off by 0.45 eV on average (123% of their mean size), and too low in each. On the same structures the error was 0.27 eV (74%) in HSE06-D3(BJ), 0.33 eV (92%) in rev-vdW-DF2, 0.15 eV (40%) in RPBE. An apparent activation energy of sticking is only a rough measure of the saddle's energy from the gas. No precursor was checked. These checks, and any counts of repeated searches, are from calculations in our DFT code, another code. On our DFT code's structures for 81 cases, VASP's barriers and energies differed from that code's by a mean 0.016 eV in r²SCAN+rVV10 (1.4% of their mean size), by 0.009 eV or less in HSE06-D3(BJ) and RPBE (under 1%), and by 0.031 eV in rev-vdW-DF2 (3%). In the 38 quickest of 64 cases that were repeated whole, r²SCAN+rVV10's values differed by a median 0.013 eV (1%). But three of those searches ended with another path or site, and had values up to fourfold, or 1.5 eV, apart. RPBE has no dispersion term, so can put a state that dispersion binds, as it does a large adsorbed molecule, far too high. The methods' agreement is therefore also counted without it."], "members": [{"member": "Cl", "note": "Its own record lists a doubt.", "r²SCAN+rVV10": 2.2, "HSE06-D3(BJ)": 2.37, "rev-vdW-DF2": 1.86, "RPBE": 2.05}, {"member": "NMe₂", "note": "Its own record lists a doubt.", "r²SCAN+rVV10": 0.16, "HSE06-D3(BJ)": 0.17, "rev-vdW-DF2": 0.17, "RPBE": 0.21}], "agreement": {"margin": 0.03, "all methods but RPBE": {"on_each_member's_sign": {"agree": 2, "disagree": 0}, "on_each_pair's_order": {"agree": 1, "disagree": 0}}, "all methods": {"on_each_member's_sign": {"agree": 2, "disagree": 0}, "on_each_pair's_order": {"agree": 1, "disagree": 0}}, "HSE06-D3(BJ) against r²SCAN+rVV10": {"on_each_member's_sign": {"agree": 2, "disagree": 0}, "on_each_pair's_order": {"agree": 1, "disagree": 0}, "mean_difference": 0.09, "mean_absolute_difference_as_percent_of_the_mean_size": 7.6, "mean_absolute_difference_in_changes_between_members_as_percent_of_their_mean_size": 7.8}, "rev-vdW-DF2 against r²SCAN+rVV10": {"on_each_member's_sign": {"agree": 2, "disagree": 0}, "on_each_pair's_order": {"agree": 1, "disagree": 0}, "mean_difference": -0.165, "mean_absolute_difference_as_percent_of_the_mean_size": 14.8, "mean_absolute_difference_in_changes_between_members_as_percent_of_their_mean_size": 17.2}, "RPBE against r²SCAN+rVV10": {"on_each_member's_sign": {"agree": 2, "disagree": 0}, "on_each_pair's_order": {"agree": 1, "disagree": 0}, "mean_difference": -0.05, "mean_absolute_difference_as_percent_of_the_mean_size": 8.5, "mean_absolute_difference_in_changes_between_members_as_percent_of_their_mean_size": 9.8}}}, {"quantity": "the largest rise on the whole way from the reactants to the products, any desorption included, in eV", "methods_and_checks": ["Plane-wave PAW DFT on slabs in VASP 6.6.1, with no zero-point terms. A learned potential proposed the structures, r²SCAN+rVV10 converged them, and any other method is a single point on those. This sort of step missed our check against measurements. Against 2 measured activation energies of water's and methanol's sticking on Si(001), with zero-point terms added, r²SCAN+rVV10 was off by 0.45 eV on average (123% of their mean size), and too low in each. On the same structures the error was 0.27 eV (74%) in HSE06-D3(BJ), 0.33 eV (92%) in rev-vdW-DF2, 0.15 eV (40%) in RPBE. An apparent activation energy of sticking is only a rough measure of the saddle's energy from the gas. No precursor was checked. These checks, and any counts of repeated searches, are from calculations in our DFT code, another code. On our DFT code's structures for 81 cases, VASP's barriers and energies differed from that code's by a mean 0.016 eV in r²SCAN+rVV10 (1.4% of their mean size), by 0.009 eV or less in HSE06-D3(BJ) and RPBE (under 1%), and by 0.031 eV in rev-vdW-DF2 (3%). In the 38 quickest of 64 cases that were repeated whole, r²SCAN+rVV10's values differed by a median 0.013 eV (1%). But three of those searches ended with another path or site, and had values up to fourfold, or 1.5 eV, apart. RPBE has no dispersion term, so can put a state that dispersion binds, as it does a large adsorbed molecule, far too high. The methods' agreement is therefore also counted without it."], "members": [{"member": "Cl", "note": "Its own record lists a doubt.", "r²SCAN+rVV10": 2.2, "HSE06-D3(BJ)": 2.37, "rev-vdW-DF2": 1.86, "RPBE": 2.05}, {"member": "NMe₂", "note": "Its own record lists a doubt.", "r²SCAN+rVV10": 0.16, "HSE06-D3(BJ)": 0.17, "rev-vdW-DF2": 0.17, "RPBE": 0.21}], "agreement": {"margin": 0.03, "all methods but RPBE": {"on_each_member's_sign": {"agree": 2, "disagree": 0}, "on_each_pair's_order": {"agree": 1, "disagree": 0}}, "all methods": {"on_each_member's_sign": {"agree": 2, "disagree": 0}, "on_each_pair's_order": {"agree": 1, "disagree": 0}}, "HSE06-D3(BJ) against r²SCAN+rVV10": {"on_each_member's_sign": {"agree": 2, "disagree": 0}, "on_each_pair's_order": {"agree": 1, "disagree": 0}, "mean_difference": 0.09, "mean_absolute_difference_as_percent_of_the_mean_size": 7.6, "mean_absolute_difference_in_changes_between_members_as_percent_of_their_mean_size": 7.8}, "rev-vdW-DF2 against r²SCAN+rVV10": {"on_each_member's_sign": {"agree": 2, "disagree": 0}, "on_each_pair's_order": {"agree": 1, "disagree": 0}, "mean_difference": -0.165, "mean_absolute_difference_as_percent_of_the_mean_size": 14.8, "mean_absolute_difference_in_changes_between_members_as_percent_of_their_mean_size": 17.2}, "RPBE against r²SCAN+rVV10": {"on_each_member's_sign": {"agree": 2, "disagree": 0}, "on_each_pair's_order": {"agree": 1, "disagree": 0}, "mean_difference": -0.05, "mean_absolute_difference_as_percent_of_the_mean_size": 8.5, "mean_absolute_difference_in_changes_between_members_as_percent_of_their_mean_size": 9.8}}}, {"quantity": "the saddle's energy from the gas, in eV", "methods_and_checks": ["Plane-wave PAW DFT on slabs in VASP 6.6.1, with no zero-point terms. A learned potential proposed the structures, r²SCAN+rVV10 converged them, and any other method is a single point on those. This sort of step missed our check against measurements. Against 2 measured activation energies of water's and methanol's sticking on Si(001), with zero-point terms added, r²SCAN+rVV10 was off by 0.45 eV on average (123% of their mean size), and too low in each. On the same structures the error was 0.27 eV (74%) in HSE06-D3(BJ), 0.33 eV (92%) in rev-vdW-DF2, 0.15 eV (40%) in RPBE. An apparent activation energy of sticking is only a rough measure of the saddle's energy from the gas. No precursor was checked. These checks, and any counts of repeated searches, are from calculations in our DFT code, another code. On our DFT code's structures for 81 cases, VASP's barriers and energies differed from that code's by a mean 0.016 eV in r²SCAN+rVV10 (1.4% of their mean size), by 0.009 eV or less in HSE06-D3(BJ) and RPBE (under 1%), and by 0.031 eV in rev-vdW-DF2 (3%). In the 38 quickest of 64 cases that were repeated whole, r²SCAN+rVV10's values differed by a median 0.013 eV (1%). But three of those searches ended with another path or site, and had values up to fourfold, or 1.5 eV, apart. RPBE has no dispersion term, so can put a state that dispersion binds, as it does a large adsorbed molecule, far too high. The methods' agreement is therefore also counted without it."], "members": [{"member": "Cl", "note": "Its own record lists a doubt.", "r²SCAN+rVV10": -3.76, "HSE06-D3(BJ)": -4.12, "rev-vdW-DF2": -3.65, "RPBE": -1.39}, {"member": "NMe₂", "note": "Its own record lists a doubt.", "r²SCAN+rVV10": -6.54, "HSE06-D3(BJ)": -6.76, "rev-vdW-DF2": -5.84, "RPBE": -2.36}], "agreement": {"margin": 0.03, "all methods but RPBE": {"on_each_member's_sign": {"agree": 2, "disagree": 0}, "on_each_pair's_order": {"agree": 1, "disagree": 0}}, "all methods": {"on_each_member's_sign": {"agree": 2, "disagree": 0}, "on_each_pair's_order": {"agree": 1, "disagree": 0}}, "HSE06-D3(BJ) against r²SCAN+rVV10": {"on_each_member's_sign": {"agree": 2, "disagree": 0}, "on_each_pair's_order": {"agree": 1, "disagree": 0}, "mean_difference": -0.29, "mean_absolute_difference_as_percent_of_the_mean_size": 5.6, "mean_absolute_difference_in_changes_between_members_as_percent_of_their_mean_size": 5.0}, "rev-vdW-DF2 against r²SCAN+rVV10": {"on_each_member's_sign": {"agree": 2, "disagree": 0}, "on_each_pair's_order": {"agree": 1, "disagree": 0}, "mean_difference": 0.405, "mean_absolute_difference_as_percent_of_the_mean_size": 7.9, "mean_absolute_difference_in_changes_between_members_as_percent_of_their_mean_size": 21.2}, "RPBE against r²SCAN+rVV10": {"on_each_member's_sign": {"agree": 2, "disagree": 0}, "on_each_pair's_order": {"agree": 1, "disagree": 0}, "mean_difference": 3.27, "mean_absolute_difference_as_percent_of_the_mean_size": 63.6, "mean_absolute_difference_in_changes_between_members_as_percent_of_their_mean_size": 65.1}}}, {"quantity": "the adsorption energy, in eV", "methods_and_checks": ["Plane-wave PAW DFT on slabs in VASP 6.6.1, with no zero-point terms. A learned potential proposed the structures, r²SCAN+rVV10 converged them, and any other method is a single point on those. This sort of step missed our check against measurements. Against 2 measured activation energies of water's and methanol's sticking on Si(001), with zero-point terms added, r²SCAN+rVV10 was off by 0.45 eV on average (123% of their mean size), and too low in each. On the same structures the error was 0.27 eV (74%) in HSE06-D3(BJ), 0.33 eV (92%) in rev-vdW-DF2, 0.15 eV (40%) in RPBE. An apparent activation energy of sticking is only a rough measure of the saddle's energy from the gas. No precursor was checked. These checks, and any counts of repeated searches, are from calculations in our DFT code, another code. On our DFT code's structures for 81 cases, VASP's barriers and energies differed from that code's by a mean 0.016 eV in r²SCAN+rVV10 (1.4% of their mean size), by 0.009 eV or less in HSE06-D3(BJ) and RPBE (under 1%), and by 0.031 eV in rev-vdW-DF2 (3%). In the 38 quickest of 64 cases that were repeated whole, r²SCAN+rVV10's values differed by a median 0.013 eV (1%). But three of those searches ended with another path or site, and had values up to fourfold, or 1.5 eV, apart. RPBE has no dispersion term, so can put a state that dispersion binds, as it does a large adsorbed molecule, far too high. The methods' agreement is therefore also counted without it."], "members": [{"member": "Cl", "note": "Its own record lists a doubt.", "r²SCAN+rVV10": -5.96, "HSE06-D3(BJ)": -6.5, "rev-vdW-DF2": -5.51, "RPBE": -3.44}, {"member": "NMe₂", "note": "Its own record lists a doubt.", "r²SCAN+rVV10": -6.69, "HSE06-D3(BJ)": -6.92, "rev-vdW-DF2": -6.01, "RPBE": -2.58}], "agreement": {"margin": 0.03, "all methods but RPBE": {"on_each_member's_sign": {"agree": 2, "disagree": 0}, "on_each_pair's_order": {"agree": 1, "disagree": 0}}, "all methods": {"on_each_member's_sign": {"agree": 2, "disagree": 0}, "on_each_pair's_order": {"agree": 0, "disagree": 1}}, "HSE06-D3(BJ) against r²SCAN+rVV10": {"on_each_member's_sign": {"agree": 2, "disagree": 0}, "on_each_pair's_order": {"agree": 1, "disagree": 0}, "mean_difference": -0.385, "mean_absolute_difference_as_percent_of_the_mean_size": 6.1, "mean_absolute_difference_in_changes_between_members_as_percent_of_their_mean_size": 42.5}, "rev-vdW-DF2 against r²SCAN+rVV10": {"on_each_member's_sign": {"agree": 2, "disagree": 0}, "on_each_pair's_order": {"agree": 1, "disagree": 0}, "mean_difference": 0.565, "mean_absolute_difference_as_percent_of_the_mean_size": 8.9, "mean_absolute_difference_in_changes_between_members_as_percent_of_their_mean_size": 31.5}, "RPBE against r²SCAN+rVV10": {"on_each_member's_sign": {"agree": 2, "disagree": 0}, "on_each_pair's_order": {"agree": 0, "disagree": 1}, "mean_difference": 3.32, "mean_absolute_difference_as_percent_of_the_mean_size": 52.4, "mean_absolute_difference_in_changes_between_members_as_percent_of_their_mean_size": 217.8}}}]}